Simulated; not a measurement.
{"formula": "BeAlSiO4(OH)", "space_group": "P2_1/c", "property": "a first look at the mean thermal expansion and, from orthorhombic up, each axis's", "method": {"name": "quasi-harmonic phonons in a learned potential, starting from the crystal as relaxed in r²SCAN", "program": "the learned potential PET-MAD", "settings": {"potential": "PET-MAD"}, "run_in": "PET-MAD", "by_quantity": ["bulk modulus: PET-MAD, Reuss's bound at 300 K, on a structure that the potential relaxed and DFT didn't", "Grüneisen parameter: PET-MAD, quasi-harmonic to first order, on a structure that the potential relaxed and DFT didn't, at 300 K", "heat capacity: PET-MAD, quasi-harmonic to first order, at constant pressure, on a structure that the potential relaxed and DFT didn't, at 300 K", "linear thermal expansion: PET-MAD, quasi-harmonic to first order, on a structure that the potential relaxed and DFT didn't, at 300 K; a mean over directions", "mean linear thermal expansion: PET-MAD, quasi-harmonic to first order, on a structure that the potential relaxed and DFT didn't; a mean over directions"], "in_general": "The potential, not DFT, relaxes the crystal, whose phonons are calculated with it pulled and pushed. Grüneisen's relation gives the expansion, at the volume of 0 K. A potential's phonons can change erratically with strain. Which axis expands most is often wrong. The potential gives the forces and stresses. Our own scripts relax the crystal and take its compliance and force constants by finite differences, phonopy interpolates those, and the scripts sum over the modes.", "caveats": ["This first-order formula was chosen here over the full quasi-harmonic one because it matched measured expansions better, and this crystal may have been among those compared."]}, "structure": {"cell": {"a": 4.632, "b": 14.328, "c": 4.778, "beta": 100.26}, "sites": [["Be", "4e", 0.043, 0.1989, 0.3262], ["Al", "4e", 0.4574, 0.555, 0.2486], ["H", "4e", 0.512, 0.2043, 0.4783], ["Si", "4e", 0.0362, 0.6004, 0.6771], ["O", "4e", 0.0261, 0.7002, 0.8434], ["O", "4e", 0.1517, 0.6229, 0.3789], ["O", "4e", 0.2631, 0.5324, 0.8815], ["O", "4e", 0.2891, 0.0532, 0.8991], ["O", "4e", 0.3789, 0.168, 0.3418]], "relaxed_in": "r²SCAN", "starting_structure": "a measured one from the Crystallography Open Database"}, "values": {"mean_linear_thermal_expansion_at_300_K_by_a_learned_potential_in_10⁻⁶/K": 5.3, "mean_linear_thermal_expansion_from_300_to_1000_K_by_a_learned_potential_in_10⁻⁶/K": 7.7, "mean_Grüneisen_parameter_at_300_K_by_a_learned_potential": 0.85, "thermal_pressure_coefficient_at_300_K_by_a_learned_potential_in_MPa/K": 2.29, "Reuss_bulk_modulus_at_300_K_by_a_learned_potential_in_GPa": "142.9 (and 147.5 at 0 K without vibrations)", "heat_capacity_at_constant_pressure_at_300_K_by_a_learned_potential_in_J/(K·mol_of_atoms)": 14.3, "thermal_expansion_along_a_at_300_K_by_a_learned_potential_in_10⁻⁶/K": null, "thermal_expansion_along_b_at_300_K_by_a_learned_potential_in_10⁻⁶/K": null, "thermal_expansion_along_c_at_300_K_by_a_learned_potential_in_10⁻⁶/K": null}, "notes_on_the_results": {"notes": ["Thermal expansion, quasi-harmonic to first order, in the learned potential PET-MAD, which learned r²SCAN. The potential itself relaxed the crystal, to 8.67 Å³ per atom, and every value here is for that structure, which DFT didn't relax. The phonons are on a dense mesh, with the crystal pulled and pushed a little. This tool gives the axes only where the symmetry is clearly orthorhombic or higher. It leaves out electrons, spins, defects, melting and other changes of phase, and any anharmonicity beyond the modes' shift with strain.", "At 300 K the mean linear coefficient is 5.3 × 10⁻⁶/K. The mean coefficient is 1.0 at 100 K, 3.4 at 200 K, 6.6 at 400 K, 7.3 at 500 K, 8.2 at 700 K, 8.7 at 1000 K and 8.9 at 1300 K, and averages 7.7 from 300 to 1000 K. The modes and the stiffness are kept as at 0 K, so a real crystal's coefficient usually rises further when hot.", "At 300 K the coefficient is the mean Grüneisen parameter, 0.85, times the heat capacity, 2.70 J/(K cm³), over three times the bulk modulus, 143.6 GPa by Reuss's bound, all at the volume that zero-point motion gives at 0 K. The first two multiply to the thermal pressure coefficient, by which the pressure rises at fixed volume: 2.29 MPa/K.", "The lowest third of the modes, at 277 cm⁻¹ on average and with 64% of their kinetic energy on O, have a Grüneisen parameter of 0.72, and add 2.3 × 10⁻⁶/K to the mean coefficient. For the middle third (528 cm⁻¹, 59% on O) those are 0.96 and 2.1, and for the highest (1187 cm⁻¹, 44% on O) 1.02 and 0.9.", "Zero-point motion changes the static crystal's volume by +1.10%, and warming to 300 K by a further +0.21%. That takes the bulk modulus from the static crystal's 147.5 GPa to 142.9. The heat capacity at 300 K is 14.2 J/(K·mol of atoms) at constant volume, and 14.3 at constant pressure."]}, "run_times": {"this_calculation": ["The learned potential PET-MAD, relaxation (36 atoms): 19 s on 4 vCPUs (AMD EPYC).", "The learned potential PET-MAD, relaxation, and quasi-harmonic phonons in supercells (36-atom unit cell): 2.9 min on 16 vCPUs (AMD EPYC).", "Together these used 47 vCPU-minutes."]}}